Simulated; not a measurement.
{"formula": "Tl3Cu3Ta2S8", "space_group": "C2", "property": "point defect", "of": {"defect": "Mn on Ta's site"}, "method": {"name": "HSE06 supercell at one k-point, with the atoms held where r²SCAN+rVV10 left them after a search in PBEsol, and corrected for its size", "program": "VASP 6.6.1, with our DFT code for the band gap and the permittivities, and pydefect 0.10.1 for the correction", "known_error": "Twelve levels of V to Ni in five semiconductors, none an oxide or halide, lay 0.2 eV too near the valence band on average and up to 0.75."}, "notes": ["Charges from +2 to −4 were calculated, in a supercell of 64 atoms whose images lie 11.7 Å apart. There, at one mean-value k-point, away from Γ, VASP relaxed 42 defect structures with PBEsol, and then, with r²SCAN+rVV10, the best at each charge that the defect held. A relaxation stops, often at its first step in the second functional, once it is predicted to gain under 4 meV more in the first or 8 meV in the second, and that gain is counted. One that runs out of steps may have up to 50 meV left. The size correction (after Kumagai and Oba) uses a static permittivity of 13.4 to 18.8 by axis.", "Where Mn has a partly filled d or f shell, its levels are less sure, since its structures and spins come from semilocal functionals, and a hybrid too can misplace such a shell.", "Only the nearest neighbours are listed, so longer bonds may be left out.", "In such a compound of Tl, HSE06's gap may be too wide as well as too narrow, and the levels' depths err with it.", "The remaining notes are on the crystal's structure and ground state.", "r²SCAN+rVV10 puts Cu's and Ag's filled d levels too high, so such a compound's gap is typically 0.6 to 1.1 eV too narrow, and can close.", "With spin–orbit coupling a gap in r²SCAN+rVV10 is usually too narrow, so it needn't be nearer the real one than the gap without."], "structure": {"cell": {"a": 19.234, "b": 5.514, "c": 7.237, "beta": 96.31}, "sites": [["Tl", "2a", 0, 0, 0], ["Tl", "4c", 0.1785, 0.5091, 0.2071], ["Cu", "2b", 0, 0.747, 0.5], ["Cu", "4c", 0.1263, 0.2452, 0.6808], ["Ta", "4c", 0.1317, 0.7449, 0.6911], ["S", "4c", 0.0383, 0.5094, 0.7564], ["S", "4c", 0.0945, 0.9798, 0.436], ["S", "4c", 0.1663, 1.0016, 0.9319], ["S", "4c", 0.2191, 0.4918, 0.6293]], "relaxed_in": "r²SCAN+rVV10", "starting_structure": "a calculated one from the Materials Project"}, "values": {"host_band_gap_eV": 2.62, "stable_charges": [0, -1, -2, -3], "transition_levels": [{"charges": "0/-1", "above_valence_band_eV": 0.9, "below_conduction_band_eV": 1.72}, {"charges": "-1/-2", "above_valence_band_eV": 1.2, "below_conduction_band_eV": 1.42}, {"charges": "-2/-3", "above_valence_band_eV": 1.47, "below_conduction_band_eV": 1.15}]}, "ground_state": {"method": "r²SCAN+rVV10", "program": "our DFT code", "energy_above_hull_meV_per_atom": 0, "magnetic_order": "none"}, "notes_on_the_results": {"notes": ["VASP then ran HSE06 on five of the defect's structures and on the perfect cell, with the atoms held. Those are the states that were stable in r²SCAN or might become so, with any other spin that lay lowest in PBEsol but that neither of the two could hold, and the hybrid hasn't tested any other charge. The valence-band top is the perfect cell's highest level, moved by r²SCAN's step from its k-point to the true top, and the gap of 2.6 eV is HSE06's by our DFT code. These values leave out spin–orbit coupling, which narrows the ground state's gap by 0.22 eV.", "As the Fermi level rises through the gap, the defect's charge goes from 0 to −1, then −2, then −3. (0/−1) lies 0.90 eV above the valence-band top and 1.72 eV below the conduction-band bottom. (−1/−2) lies 1.20 eV above the valence-band top and 1.42 eV below the conduction-band bottom. (−2/−3) lies 1.47 eV above the valence-band top and 1.15 eV below the conduction-band bottom. No positive state was found to be stable in the gap.", "Counting from the valence-band top, the study from r²SCAN+rVV10's energies, in the same gap, has (+2/0) unsettled at 0.10 eV; (0/−1) at 1.28 eV; (−1/−2) at 1.54 eV; (−2/−3) at 1.74 eV.", "At a charge of 0, with two unpaired electrons and 79% of the atoms' spin on one Mn, it has 4 S at 2.12 to 2.16 Å and 3 Cu at 2.68 to 2.71 Å, where Ta had 4 S at 2.27 to 2.31 Å and 3 Cu at 2.76 Å. At a charge of −1, with three unpaired electrons and 87% of the atoms' spin on one Mn, it has 4 S at 2.18 to 2.25 Å and 3 Cu at 2.62 to 2.73 Å, where Ta had 4 S at 2.27 to 2.31 Å and 3 Cu at 2.76 Å. At a charge of −2, with four unpaired electrons and 92% of the atoms' spin on one Mn, it has 4 S at 2.27 to 2.33 Å and 3 Cu at 2.64 to 2.76 Å, where Ta had 4 S at 2.27 to 2.31 Å and 3 Cu at 2.76 Å. At a charge of −3, with five unpaired electrons and 94% of the atoms' spin on one Mn, it has 4 S at 2.35 to 2.43 Å and 3 Cu at 2.69 to 2.75 Å, where Ta had 4 S at 2.27 to 2.31 Å and 3 Cu at 2.76 Å."]}, "run_times": {"this_property": ["Our DFT code, r²SCAN single point (16 atoms, 30 k-points): 19 s on 4 vCPUs (AMD EPYC).", "Our DFT code, r²SCAN single point (16 atoms, 135 k-points): 12 s on 16 vCPUs (AMD EPYC).", "Our DFT code, r²SCAN single point with band energies, 2 runs (16 atoms, 30 k-points): 11 s (bands at 27 k-points) and 27 s (bands at 79 k-points) on 16 vCPUs (AMD EPYC).", "Our DFT code, HSE06 single point with band energies (16 atoms, 30 k-points, bands at 2 k-points): 3.1 min on 16 vCPUs (Intel Xeon).", "Our DFT code, r²SCAN single point with band energies (16 atoms, 48 k-points, bands at 4 k-points): 36 s on 4 vCPUs (Intel Xeon).", "Our DFT code, r²SCAN DFPT Γ-point phonons, permittivity and Born charges with their ground state (16 atoms, 48 k-points, further k-points of its own for the field's response): 2.4 min on 16 vCPUs (Intel Xeon).", "Our DFT code, r²SCAN DFPT Γ-point phonons with their ground state (16 atoms, 162 k-points): 4.1 min on 16 vCPUs (Intel Xeon).", "pydefect, finite-size charge corrections, 46 runs: 1 to 4 s each on 4 vCPUs, summing to 1.9 min.", "Its runs, timed or not, include those on the perfect crystal, and the semilocal search for the defect's structures."]}}